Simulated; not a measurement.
{"subject": "Segregation of Ru in place of Si to the coherent interface of C54 TiSi2(001) with O-terminated α-quartz SiO2(0001)", "series": ["Guests in place of Si at the coherent interface of C54 TiSi2(001) with O-terminated α-quartz SiO2(0001), in which the guest changes", "Ru in place of Si at the interfaces of TiSi2 (C54), in which the other material or the faces that meet changes"], "method": "Plane-wave PAW r²SCAN, at a cutoff of 540 eV, with no spin–orbit coupling, zero-point energy or entropy. The periodic cell has 108 sites and one guest for every 0.59 nm² of the interface, 8.2 Å from its images. Its size is fixed, and its second interface, whose atoms are held, is 12.8 Å away across the TiSi2. The learned potential PET-MAD proposed forms at the interface from 64 starts. r²SCAN relaxed 9 of those forms, mostly the likeliest to be lowest. The perfect crystal, in a cell of 96 sites, was searched likewise. Throughout, the perfect crystal included, the guest replaces one Si atom. It may prefer another sort of site, which isn't compared here. A guest beside a vacancy wasn't tried, and a large one may lie lower there. Nor was it tried on the sites of the SiO2 or inside that, where it may lie lower. Relaxations ran to 0.015 eV/Å, looser than the program's default, on 6 k-points with a Gaussian smearing of 0.25 eV. Each energy is a single point on 41 k-points, at a smearing of 0.15 eV, with a search for lower electronic states, extrapolated to no smearing. In those the program solves a few k-points and interpolates to the rest, which isn't its default, and the search's trials take a coarser mesh. The other cells' meshes are about as dense. The other methods are such single points on r²SCAN's lowest structures, scaled to their own volume of TiSi2: PBEsol (510 eV, lengths × 0.996) and RPBE (510 eV, lengths × 1.0114). Neighbours are an element's atoms up to 1.25 times as far as its nearest. A Bader charge is left out where the program warned that the basins are ill-defined. A segregation energy is a form's energy less that of the guest's lowest form in the perfect crystal, so a negative one means that the interface binds it. Whether the guest would dissolve or precipitate isn't tested.", "known_errors": "In our tests on 6 cases at interfaces, twice the area moved the lowest segregation energy by 0.04 eV on average (8% of the mean size, and at most 0.11 eV), and the change in the work of separation by 0.07 eV on average (8% of the mean size, and at most 0.18 eV). Harder searches on other potentials found a form over 0.05 eV lower, in the bulk or at the interface, in none of 20 random cases, and on the faces in 4 of 20. None of those tests had a compound wire or SiO2. ", "lab_check": "Too few measurements could be compared to pass or fail our segregation energies at interfaces. Against the only one, a loosely measured enthalpy at Al's interface with Al₂O₃, r²SCAN bound the guest too weakly, by 57% of the measured size.", "clean_interface": {"method": "r²SCAN", "surface_cells_of_wire_and_partner": [1, 1], "angle_between_their_shortest_lattice_vectors_deg": 0.1, "wire_strain_percent": 0, "partner_principal_strains_percent": [-2.9, -3.4], "wire_thickness_A": 12.8, "partner_thickness_A": 11.4, "wire_atoms_in_a_full_layer": 9, "wire_atoms_added_at_the_interface": -6, "wires_outer_layers": [{"atoms": 3, "spacing_from_the_partners_first_layer_A": 0.36}, {"atoms": 9, "spacing_from_the_partners_first_layer_A": 2.23}], "pairs_across_the_interface": {"Si-O": {"shortest_A": 1.65, "within_2.12_A": {"pairs_per_nm2": 6.8, "mean_A": 1.7}}, "Si-Si": {"shortest_A": 2.88}, "Ti-O": {"shortest_A": 1.94, "within_2.71_A": {"pairs_per_nm2": 11.9, "mean_A": 2.22}}, "Ti-Si": {"shortest_A": 2.91, "within_3.25_A": {"pairs_per_nm2": 3.4, "mean_A": 3.07}}}, "work_of_separation_J_m2": 6.42, "parted_face": "The faces keep the interface's own arrangement or number of atoms, so they aren't both perfect.", "work_of_adhesion_against_a_perfect_face_J_m2": 6.09, "work_of_parting_one_layer_within_the_wire_J_m2": 3.26, "bonds_that_the_partners_bare_face_formed_A": {"O-O": [1.61, 1.61, 1.61]}, "found_by": "learned potentials' searches over translations and the number of the wire's formula units, with the lowest forms relaxed in r²SCAN. The orientation and termination were chosen, and the interface was kept sharp."}, "in_the_perfect_crystal": [{"form": "in place of Si", "r²SCAN": {"site_without_the_guest": {"neighbours": "5 Si at a mean 2.66 Å and 5 Ti at a mean 2.67 Å", "Voronoi_volume_A3": 13.9}, "guest_to_neighbours_A": {"Ti": [2.53, 2.55, 2.55, 2.88, 2.88], "Si": [2.55, 2.55, 2.63, 2.63, 2.79, 2.99, 2.99]}, "guest_Voronoi_volume_A3": 13.6, "largest_move_of_the_host_A": 0.17, "guest_Bader_charge_e": -0.93}}], "at_the_interface": [{"form": "in place of Si, 1.4 Å from the plane", "such_places_per_nm2": 1.7, "r²SCAN": {"site_without_the_guest": {"neighbours": "4 Si at a mean 2.55 Å, 4 Ti at a mean 2.72 Å and 4 O at a mean 3.54 Å", "Voronoi_volume_A3": 15.7}, "guest_off_that_site_A": 0.43, "guest_to_neighbours_A": {"Si": [2.27, 2.45, 2.55, 2.6, 2.75], "Ti": [2.52, 2.56, 2.97, 3.03]}, "guest_Voronoi_volume_A3": 14.6, "largest_move_of_the_host_A": 0.53, "guest_Bader_charge_e": -1.08, "segregation_energy_eV": -1.96}}, {"form": "in place of Si, 1.3 Å from the plane", "such_places_per_nm2": 1.7, "r²SCAN": {"site_without_the_guest": {"neighbours": "4 Si at a mean 2.55 Å and 4 Ti at a mean 2.76 Å", "Voronoi_volume_A3": 15.9}, "guest_to_neighbours_A": {"Si": [2.28, 2.5, 2.54, 2.61, 2.77], "Ti": [2.55, 2.67, 2.91, 2.99]}, "guest_Voronoi_volume_A3": 14.8, "largest_move_of_the_host_A": 0.33, "guest_Bader_charge_e": -0.93, "segregation_energy_eV": -1.78}}, {"form": "in place of Si, 1.4 Å from the plane", "such_places_per_nm2": 1.7, "r²SCAN": {"site_without_the_guest": {"neighbours": "5 Si at a mean 2.64 Å and 5 Ti at a mean 2.64 Å", "Voronoi_volume_A3": 14.1}, "guest_to_neighbours_A": {"Si": [2.26, 2.48, 2.59, 2.64], "Ti": [2.49, 2.69, 2.8]}, "guest_Voronoi_volume_A3": 15.0, "largest_move_of_the_host_A": 1.32, "segregation_energy_eV": -1.77}}, {"form": "in place of Si, 1.4 Å from the plane", "such_places_per_nm2": 1.7, "r²SCAN": {"site_without_the_guest": {"neighbours": "4 Si at a mean 2.52 Å and 4 Ti at a mean 2.73 Å", "Voronoi_volume_A3": 15.5}, "guest_off_that_site_A": 0.38, "guest_to_neighbours_A": {"Si": [2.28, 2.39, 2.51, 2.67, 2.71], "Ti": [2.48, 2.65, 2.88]}, "guest_Voronoi_volume_A3": 14.5, "largest_move_of_the_host_A": 0.39, "guest_Bader_charge_e": -1.04, "segregation_energy_eV": -1.75}}, {"form": "in place of Si, 1.5 Å from the plane", "such_places_per_nm2": 1.7, "r²SCAN": {"site_without_the_guest": {"neighbours": "5 Ti at a mean 2.60 Å, 4 Si at a mean 2.67 Å and 4 O at a mean 3.49 Å", "Voronoi_volume_A3": 14.4}, "guest_to_neighbours_A": {"Ti": [2.24, 2.58, 2.61, 2.77], "Si": [2.47, 2.55, 2.59, 2.73, 2.98]}, "guest_Voronoi_volume_A3": 13.8, "largest_move_of_the_host_A": 0.33, "guest_Bader_charge_e": -1.08, "segregation_energy_eV": -1.24}}, {"form": "in place of Si, 1.4 Å from the plane (the roomiest site)", "such_places_per_nm2": 1.7, "r²SCAN": {"site_without_the_guest": {"neighbours": "4 Si at a mean 2.64 Å and 4 Ti at a mean 2.71 Å", "Voronoi_volume_A3": 18.2}, "guest_to_neighbours_A": {"Ti": [2.42, 2.69, 2.82, 2.91], "Si": [2.48, 2.51, 2.53, 2.58]}, "guest_Voronoi_volume_A3": 17.4, "largest_move_of_the_host_A": 0.25, "guest_Bader_charge_e": -0.88, "segregation_energy_eV": -1.22}}, {"form": "off its site, 0.3 Å from the plane, towards the SiO2, with one Si site (the tightest) left empty 2.3 Å away", "such_places_per_nm2": 1.7, "r²SCAN": {"site_without_the_guest": {"neighbours": "2 O at a mean 1.71 Å", "Voronoi_volume_A3": 11.6}, "guest_off_that_site_A": 2.34, "guest_to_neighbours_A": {"O": [2.22, 2.44], "Si": [2.24, 2.3, 2.37], "Ti": [2.65, 3.02]}, "guest_Voronoi_volume_A3": 14.7, "largest_move_of_the_host_A": 1.08, "guest_Bader_charge_e": -1.01, "segregation_energy_eV": -0.57}}], "lowest_form": {"segregation_energy_eV": {"r²SCAN": -1.96, "PBEsol": -1.83, "RPBE": -1.76}, "agreement": "The methods agree on the sign. In r²SCAN, PBEsol and RPBE the interface binds the guest. They span 0.20 eV, or 10% of the largest."}, "cohesion": {"method": "The cell is parted between its two materials by 13 Å of vacuum, with a dipole correction, and relaxed. The change in the work of separation is the guest's energy on the faces less that in its lowest form at the interface (Rice and Wang's measure), so a positive one strengthens it and a negative one embrittles it. This is ideal brittle parting, with no plasticity, and it matters only as far as the guest gathers there. r²SCAN relaxed 4 of the potential's forms on the faces. The two materials stay joined at the cell's second interface.", "lab_check": "This sort missed its lab check, of the sign of a guest's effect on adhesion. With the guest in the lowest form that counted on either face, r²SCAN (in some cases r²SCAN+rVV10) had the right sign in 12 of 13 cases where it lowers a measured adhesion, and in 6 of 11 where it raises one (3 of 11 before we found values on oxides' faces unsound, and stopped counting them). With the guest kept on the wire's face those were 9 of 13 and 9 of 11. Most of the measurements are loose, and a bare face can be far more reactive than a real one.", "doubts": ["The bare oxygen-rich face is far more reactive than a real one, and the lowest way of pairing its oxygens wasn't searched for.", "Some of these results are doubtful; see the notes after them."], "with_the_guest_on_the_face_of_the_wire": {"form": "2.1 Å beneath the outermost plane of the face of TiSi2, with one Si site left empty 3.0 Å away", "r²SCAN": {"site_without_the_guest": {"neighbours": "2 Si at a mean 2.34 Å and 3 Ti at a mean 2.96 Å"}, "guest_off_that_site_A": 2.95, "guest_to_neighbours_A": {"Si": [2.39, 2.39, 2.41, 2.49, 2.81], "Ti": [2.53, 2.6, 2.96]}, "guest_Voronoi_volume_A3": 15.3, "largest_move_of_the_host_A": 1.86, "guest_Bader_charge_e": -1.14, "change_in_work_function_eV": -0.23, "segregation_energy_eV": -2.21}, "change_in_work_of_separation_eV_per_guest": {"r²SCAN": -0.25, "PBEsol": -0.39, "RPBE": -0.24}, "at_this_coverage": {"r²SCAN": {"J_m2": -0.07, "percent_of_the_clean_work": -1.1}}, "agreement": "The methods agree on the sign. In r²SCAN, PBEsol and RPBE it lowers the work of this parting, which may not be the easiest. They span 0.15 eV, or 38% of the largest."}, "with_the_guest_on_the_face_of_the_other_material": "No value is given. That parting may be the easier one.", "notes_on_the_results": {"doubts": ["A form that counts on the faces moves three or more of the host's atoms by over 0.6 Å in this narrow cell, so its energy may depend on the coverage. ", "In r²SCAN, on the faces, the cell without the guest is magnetic, which may be an artefact.", "The clean TiSi2 parts more easily within itself, so this isn't where the joint would break, and its own atoms may also gain by staying on the other face.", "So its faces are metastable, and the value of a guest that disturbs them is unsure by up to about 1.6 eV."]}}, "structure": {"about": "The lowest form at the interface, relaxed in r²SCAN, in Å, from the guest outwards. The interface is normal to z.", "cell": [[7.115, 4.132, 0.0], [-7.158, 4.132, 0.0], [-1.769, 0.437, 24.259]], "atoms": "Ru 0.00 0.00 0.00; Si -1.34 -0.37 1.79; Si -0.46 2.40 0.18; Ti 2.22 1.17 0.25; Si -1.49 0.41 -2.04; Ti 0.88 -1.00 -2.19; Si 2.06 -1.59 0.01; Si 0.85 1.73 -1.96; Ti -2.74 1.12 0.07; Si -2.52 -1.57 0.09; Ti -0.36 -3.01 0.05; O -2.42 0.85 2.29; Si -1.53 -2.33 -2.08; O -0.89 -1.02 3.25; O 2.53 1.12 2.24; Si 3.29 0.45 -2.08; Si 0.67 3.57 1.82; O -0.31 -3.37 2.39; Si 0.91 -3.68 -2.05; Si 0.90 0.46 -4.22; Si 4.40 -0.36 -0.06; Si -0.17 -2.38 3.73; Si 3.22 -2.32 -2.09; Ti -3.92 -0.96 -2.00; Ti -1.50 -0.95 -4.22; Si 2.20 1.83 3.66; O -0.97 1.83 4.26; Si -2.44 1.86 3.61; O 1.38 3.17 3.27; Si -1.57 1.76 -4.20; O 1.33 -2.20 4.22; Si 0.86 -2.38 -4.25; Ti 4.47 0.75 2.06; O 1.39 1.00 4.78; Si -5.09 0.02 0.09; Ti 0.83 3.15 -4.16; Ti 3.25 -0.95 -4.22; O 4.37 -0.79 3.14; Si 3.20 1.80 -4.19; Si -0.06 1.28 5.46; Si -3.85 0.42 -4.19; O -3.40 -2.14 4.26; O -1.04 -3.02 4.92; O -3.43 1.22 4.73; O -0.62 -0.10 6.08; Ti 5.68 -0.95 -2.10; Ti -0.33 1.12 -6.33; Si -0.27 -1.64 -6.34; Si -2.52 -2.75 5.51; Si 2.03 -0.27 -6.36; Si -2.74 -0.27 -6.36; Si 5.64 0.45 -4.21; O -0.01 2.35 6.66; Si 2.08 2.51 -6.33; O 2.26 -1.75 6.67; O 4.03 -0.01 6.05; Ti 2.09 -3.02 -6.34; O -2.51 -1.72 6.73; Si -4.87 1.38 5.41; Si -1.53 -0.58 7.32; Ti 4.43 1.13 -6.33; Si 4.49 -1.63 -6.34; Si 3.18 -0.58 7.30; O -5.37 -0.04 6.00; O 2.22 0.55 7.92; O -2.46 0.60 7.89; Si -0.32 -0.30 -8.45; O -0.58 -1.12 8.50; O -0.06 -3.58 7.87; Ti 2.05 1.13 -8.53; Si -0.34 2.53 -8.47; Si 2.06 -1.61 -8.47; Ti -2.71 1.13 -8.53; Si -2.70 -1.61 -8.48; Ti -0.31 -3.01 -8.52; Si 6.79 -0.27 -6.35; Si -0.02 -2.51 9.09; O 4.18 -1.09 8.46; Si 2.33 1.66 9.10; Si 4.44 -0.30 -8.45; Si -2.43 1.68 9.11; Si -6.24 -0.58 7.26; O -0.92 1.84 9.64; Si -5.08 -0.30 -8.45; O 1.48 -2.33 9.62; O -5.27 -1.08 8.45; O -3.27 -2.34 9.62; O 1.46 1.22 10.37; Si -1.30 0.41 -10.48; O -0.90 -3.00 10.35; Si 0.81 1.94 -10.66; O -3.30 1.20 10.36; Ti 0.90 -1.00 -10.89; Si -0.05 1.32 10.91; Si -1.54 -2.19 -10.68; Si 3.46 0.42 -10.47; Si 1.10 -3.71 -10.47; Si 3.21 -2.19 -10.67; Si -2.40 -2.85 10.90; Ti -3.86 -1.01 -10.89; O -0.51 -0.05 11.59; Si -4.82 1.31 10.91; Ti 5.66 -1.01 -10.88; O -0.17 2.46 12.09; O 4.24 -0.07 11.60; O 2.22 -1.68 12.08; O -2.51 -1.70 12.07; O -5.27 -0.06 11.59"}, "run_times": ["relaxations with the learned potential PET-MAD, which propose the guest's sites, 3 runs (96 to 108 atoms): 95 to 267 s each on 16 vCPUs (AMD EPYC).", "r²SCAN relaxation, 24 runs (96 to 108 atoms): 93 to 1,659 s each on 8 vCPUs (AMD EPYC, AMD EPYC 9755, Intel Xeon).", "r²SCAN single point, with a search for lower electronic states, in the DFT code, 10 runs (96 to 108 atoms): 337 to 1,378 s each on 8 vCPUs (AMD EPYC, AMD EPYC 9755, Intel Xeon).", "PBEsol stresses of the perfect crystal, for its lattice, in the DFT code (6 atoms): 76 s on 16 vCPUs (AMD EPYC).", "PBEsol single point, with a search for lower electronic states, in the DFT code, 4 runs (96 to 108 atoms): 187 to 411 s each on 8 vCPUs (AMD EPYC, AMD EPYC 9755, Intel Xeon).", "RPBE stresses of the perfect crystal, for its lattice, in the DFT code (6 atoms): 59 s on 16 vCPUs (AMD EPYC).", "RPBE single point, with a search for lower electronic states, in the DFT code, 4 runs (96 to 108 atoms): 172 to 700 s each on 8 vCPUs (AMD EPYC, Intel Xeon).", "r²SCAN single point, with a search for lower electronic states, in the DFT code (108 atoms): 41 s on one H200.", "r²SCAN single point, with a search for lower electronic states, in the DFT code, 2 runs (108 atoms): 509 to 763 s each on 16 vCPUs (AMD EPYC, Intel Xeon).", "PBEsol single point, with a search for lower electronic states, in the DFT code, 2 runs (108 atoms): 417 to 597 s each on 16 vCPUs (AMD EPYC).", "PBEsol single point, with a search for lower electronic states, in the DFT code (108 atoms): 22 s on one H200.", "RPBE single point, with a search for lower electronic states, in the DFT code, 2 runs (108 atoms): 349 to 965 s each on 16 vCPUs (Intel Xeon).", "RPBE single point, with a search for lower electronic states, in the DFT code (108 atoms): 28 s on one H200."]}